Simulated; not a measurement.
{"formula": "Mn5B2As", "space_group": "I4/mcm", "property": "electric field gradients and quadrupole couplings", "method": {"name": "r²SCAN", "program": "dft", "known_error": "In our tests on 74 crystals, none a known magnet or with a U, 83 quadrupole couplings lay typically 10% from the measured ones, but small ones can be far off, and in four salts with nearly degenerate d orbitals Fe's Mössbauer splittings were mostly 1.6 to 3 times too large."}, "notes": ["The gradients are for atoms at rest. Vzz is the tensor's principal value of largest size. A coupling is the size of eQVzz/h, for the isotope's tabulated quadrupole moment Q (Stone, IAEA, INDC(NDS)-0833, 2021). A site's number counts its element's sites in the structure's order.", "The gradients are those of the magnetic state, whose order, uneven filling of the orbitals or slight distortion can give a site a gradient or an asymmetry that the structure's symmetry forbids. Where it makes a site's atoms differ, the largest is given. An NQR line leaves out the hyperfine field of that order, which would split it.", "The remaining notes are on the crystal's structure and ground state.", "r²SCAN can give a metal moments that are too large, or that the real one lacks, and can choose the wrong order."], "caution": "Some of these results are doubtful; see the notes after them.", "values": {"sites": {"Mn1": {"Vzz_1e21_V_per_m2": 2.34, "asymmetry": 0.0, "isotope": "55Mn", "quadrupole_coupling_size_MHz": 18.7, "highest_NQR_line_MHz": 5.61}, "Mn2": {"Vzz_1e21_V_per_m2": -1.3, "asymmetry": 0.85, "isotope": "55Mn", "quadrupole_coupling_size_MHz": 10.4, "highest_NQR_line_MHz": 2.82}, "B": {"Vzz_1e21_V_per_m2": 0.37, "asymmetry": 0.06, "isotope": "11B", "quadrupole_coupling_size_MHz": 0.367, "highest_NQR_line_MHz": 0.184}, "As": {"Vzz_1e21_V_per_m2": 5.92, "asymmetry": 0.0, "Vzz_axis": "along c (towards a neighbouring Mn)", "isotope": "75As", "quadrupole_coupling_size_MHz": 44.5, "highest_NQR_line_MHz": 22.3}}}, "structure": {"cell": {"a": 5.628, "c": 10.756}, "sites": [["Mn", "4c", 0, 0, 0], ["Mn", "16l", 0.1703, 0.6703, 0.1324], ["B", "8h", 0.3816, 0.8816, 0], ["As", "4a", 0, 0, 0.25]], "relaxed_in": "r²SCAN", "starting_structure": "a guess, made by putting other elements into another crystal's structure, and relaxing or resizing it with learned potentials"}, "ground_state": {"method": "r²SCAN", "program": "dft", "energy_above_hull_meV_per_atom": 79, "magnetic_order": "ferromagnetic"}, "notes_on_the_results": {"notes": ["By Löwdin's projections, As's p orbital along the axis of Vzz holds 1.27 electrons, and the two across it 1.33 each on average. These counts move charge from anions to cations, so they compare only between sites with like neighbours, and to about 0.03 electron. In our tests an imbalance of under 0.2 electron followed the gradient poorly.", "At Mn1, Mn2 and B, a coarser mesh of k-points may change the gradient by up to a quarter, or by 0.04 × 10²¹ V/m² where it is small.", "Where the asymmetry is near 1, Vzz's sign and axis say little."]}, "run_times": {"this_property": ["r²SCAN single point with electric field gradients, 2 runs (16 atoms, spin-polarised): 39 s (600 k-points) and 85 s (1,024 k-points) on 16 vCPUs (AMD EPYC).", "r²SCAN single point (16 atoms, 600 k-points, spin-polarised): 77 s on 16 vCPUs (Intel Xeon).", "Together these used 54 vCPU-minutes."]}}